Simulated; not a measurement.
{"formula": "Li3At2Cl", "space_group": "Imm2", "property": "refractive index and optical absorption", "method": {"name": "r²SCAN+rVV10 by independent particles, moved to HSE06's gap, without excitons, local fields, phonons or spin–orbit coupling", "program": "dft", "known_error": "In our tests on 54 crystals with direct gaps over 1.2 eV, it missed the refractive index measured below the gap by 3% on average, while Abbe numbers were about a quarter too high, and absorption near the edge was often only half the measured."}, "notes": ["If p, d or f levels of At form a band edge, spin–orbit coupling mixes them, which can shrink the spread between polarisations.", "The onsets rest on HSE06's gap, which is too narrow in such halides, and leave out excitons, which lower a real edge and so take back part of that error. In our tests on five, that gap lay from 1.5 eV under the measured edge of absorption to 0.3 above it.", "The remaining notes are on the crystal's structure and ground state.", "Nearly all the compounds of At from which the hull is built are copies of like elements' compounds, so a missing competing phase is likelier than usual.", "Spin–orbit coupling, left out unless a result names it, is strong in At. In our r²SCAN tests it raised four astatides' formation energies by 0.2 eV per At atom, lowered KAtF₄'s by as much, and narrowed the astatides' gaps by up to 0.9 eV.", "The gap in r²SCAN+rVV10 is typically 20 to 30% too narrow, by our tests.", "With spin–orbit coupling a gap in r²SCAN+rVV10 is usually too narrow, so it needn't be nearer the real one than the gap without."], "caution": "Some of these results are doubtful; see the notes after them.", "structure": {"cell": {"a": 4.415, "b": 13.35, "c": 6.019}, "sites": [["Li", "2a", 0, 0, 0], ["Li", "4d", 0, 0.3543, 0.1016], ["At", "4d", 0, 0.1617, 0.3116], ["Cl", "2b", 0, 0.5, 0.3215]], "relaxed_in": "r²SCAN+rVV10", "starting_structure": "a guess, made by putting other elements into another crystal's structure, with its cell estimated from like compounds, by learned potentials and a fit to DFT's volumes"}, "values": {"refractive_index_at_long_wavelengths": 1.87, "electronic_permittivity": 3.49, "refractive_index_at_589_nm": 1.92, "refractive_index_at_589_nm_by_polarisation": {"along a": 1.91, "along b": 1.92, "along c": 1.92}, "birefringence_at_long_wavelengths": 0.008, "birefringence_at_589_nm": 0.009, "abbe_number": 23, "onset_of_direct_absorption_at_1_per_μm_eV": 4.22, "onset_above_band_gap_eV": 0.23, "onset_of_direct_absorption_at_10_per_μm_eV": 5.11, "direct_absorption_at_589_nm_per_μm": 0, "efficiency_of_an_ideal_solar_cell_0.5_μm_thick_by_direct_absorption_percent": 0.0}, "ground_state": {"method": "r²SCAN+rVV10", "program": "dft", "energy_above_hull_meV_per_atom": 37, "magnetic_order": "none"}, "notes_on_the_results": {"notes": ["Every transition is moved up by 0.40 eV, which makes the least direct gap 4.09 eV, as in HSE06. The band gap in HSE06 is 3.99 eV, and without phonons nothing is absorbed between the two.", "The transition across r²SCAN+rVV10's least direct gap, at Γ, is allowed: its Kane energy 2|p|²/m is 2.38 eV, as a mean over polarisations (7.1 along a, 0.00 along b and 0.00 along c).", "Some polarisation reaches 1 per μm at 4.11 eV, and at 4.60 eV all of them do, a spread of 0.49 eV. By axis, it is first reached at 4.11 eV along a, 4.52 eV along b and 4.60 eV along c.", "Up to 11 eV, the mean ε₂, smoothed by 0.1 eV, has peaks of 6.2 at 7.0 eV and 6.7 at 8.2 eV.", "Spin–orbit coupling, which is left out, narrows the least direct gap by 0.76 eV, and may move the onsets by as much."]}, "run_times": {"this_property": ["HSE06 single point with band energies (6 atoms, 36 k-points, bands at 2 k-points): 21 s on 16 vCPUs (Intel Xeon).", "r²SCAN+rVV10 single point with independent-particle optics, 2 runs (6 atoms, 120 k-points): 43 s (1 k-point for the optics, 16 empty bands) and 88 s (32 empty bands, k·p interpolation between the k-points) on 4 vCPUs.", "Together these used 14 vCPU-minutes."]}}